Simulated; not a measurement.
{"formula": "Rb2ClF6", "space_group": "I4/mmm", "property": "relaxed structure and formation energy", "method": {"name": "r²SCAN", "program": "dft", "known_error": "On oxides and halides in our tests, it missed measured formation enthalpies by 0.07 eV per atom and volumes by 1% on average. Its competing phases and elements may have used any of our builds. Put on one zero, their energies agreed within 0.13 meV per atom in nine of ten, but about one magnetic run in fifty ended in another state."}, "notes": ["A learned potential took the relaxation's first steps, and DFT finished it. No distortion of lower symmetry was looked for, except any that an order of spins or orbitals brings, so the crystal may be unstable against one.", "The hull is built from a list of measured and predicted phases of these elements, in the same method. Most of those were relaxed by a learned potential and then loosely by DFT, which in a few left the potential's cell as it was.", "A label such as F1 counts that element's sites, in the structure's order.", "The formation energy is relative to bcc Rb, Cl₂ molecules and F₂ molecules.", "Our list of phases has no other structure of this formula, so none was compared.", "Its gap is called direct or indirect in the zone of the magnetic cell, which is twice as large as the crystal's primitive cell and folds its bands.", "r²SCAN can choose the wrong magnetic order, or give one to a crystal that really has none."], "caution": "Some of these results are doubtful; see the notes after them.", "values": {"formation_energy_eV_per_atom": -1.69, "energy_above_hull_meV_per_atom": 32, "cohesive_energy_eV_per_atom": 2.59, "band_gap_eV": 1.27, "gap_is_direct": false, "least_direct_gap_eV": 1.29, "density_g_per_cm3": 3.37, "volume_Å3_per_atom": 17.56, "magnetic_order": "antiferromagnetic", "kind_of_order_is_decided_in_this_method": false, "net_moment_μB_per_formula_unit": 0.0, "dimensions_of_bonding": 3, "is_polar": false, "nearest_neighbours_Å": {"Cl–F": 1.79, "Rb–F": 2.87}, "neighbours": {"Rb": "12 F (4 at 2.87 and 8 at 3.15 Å) [distorted RbF₁₂ cuboctahedron]", "Cl": "6 F (4 at 1.79 and 2 at 2.33 Å)", "F1": "1 Cl at 2.33 Å and 4 Rb at 2.87 Å", "F2": "1 Cl at 1.79 Å and 4 Rb at 3.15 Å"}, "lowest_mixture_of_other_formulas": [{"formula": "RbClF6", "space_group": "R-3", "share_of_atoms": 0.444, "formation_energy_eV_per_atom": -1.278, "structure_is_from": "Alexandria"}, {"formula": "RbClF4", "space_group": "C2/c", "share_of_atoms": 0.333, "formation_energy_eV_per_atom": -1.547, "structure_is_from": "Alexandria"}, {"formula": "RbF", "space_group": "Fm-3m", "share_of_atoms": 0.222, "formation_energy_eV_per_atom": -2.87, "structure_is_from": "the Materials Project"}], "energy_above_that_mixture_meV_per_atom": 32}, "structure": {"cell": {"a": 5.73, "c": 9.629}, "sites": [["Rb", "4d", 0, 0.5, 0.25], ["Cl", "2a", 0, 0, 0], ["F", "4e", 0, 0, 0.242], ["F", "8h", 0.2212, 0.2212, 0]], "relaxed_in": "r²SCAN", "before_relaxation": {"source": "a calculated one from the Alexandria database", "space_group": "I4/mmm", "cell": {"a": 5.838, "c": 9.949}, "sites": [["Rb", "4d", 0, 0.5, 0.25], ["Cl", "2a", 0, 0, 0], ["F", "4e", 0, 0, 0.2375], ["F", "8h", 0.2194, 0.2194, 0]]}}, "notes_on_the_results": {"notes": ["The relaxed crystal is itself among the listed phases, one from Alexandria.", "The magnetic order is undecided, since the lowest states are too close to rank with confidence.", "The gap depends on the order: in r²SCAN and on the same k-points, another state, with a net moment of 1.0 μB per formula unit, has a gap that is 0.19 eV narrower.", "Where a spin is spread over several atoms, as here, the gap in r²SCAN was typically about half of HSE06's in our tests."]}, "run_times": {"relaxation_and_ground_state": ["The learned potential PET-MAD, first guess at the structure, which DFT may not use (9 atoms): 12 s on 4 vCPUs (Intel Xeon).", "r²SCAN single point, 15 runs: from 5 s (9 atoms, 75 k-points, light settings) to 15 s (18 atoms, 32 k-points, spin-polarised, light settings) on 4 vCPUs (Intel Xeon), summing to 2.5 min.", "r²SCAN single point (18 atoms, 128 k-points, spin-polarised): 7 s on 16 vCPUs (Intel Xeon).", "r²SCAN relaxation (9 atoms, 75 k-points, spin-polarised, 7 steps): 14 s on 4 vCPUs (Intel Xeon).", "r²SCAN single point with band energies, 2 runs (18 atoms, 128 k-points, spin-polarised): 18 s (bands at 33 k-points) and 21 s (bands at 42 k-points) on 16 vCPUs (Intel Xeon).", "Together these used 24 vCPU-minutes."]}}